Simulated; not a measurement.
{"formula": "La10Sn4O3", "space_group": "I4/mmm", "property": "Mössbauer parameters", "of": {"nucleus": "119Sn"}, "method": {"name": "r²SCAN", "program": "dft", "known_error": "In our tests its isomer shifts missed 27 measured ones by 0.12 mm/s on average, and its splittings were typically a quarter off, and too large for tin(II)."}, "notes": ["The parameters are for atoms at rest. Velocities are for the γ ray of 23.87 keV. The splitting has the sign of eQVzz, for the excited level's tabulated quadrupole moment Q of −132 mb (Stone, IAEA, INDC(NDS)-0833, 2021). A site's number counts its element's sites in the structure's order.", "The isomer shift is against CaSnO₃ or SnO₂, from the density at the nucleus by a straight line that is fitted to the measured shifts of 27 sites. How well it ranks similar crystals hasn't been tested.", "Spin–orbit coupling is left out, which can move the gradients at and beside Sn. In our tests it moved some heavy elements' by next to nothing, and Bi's in Bi₂Se₃ by over half."], "values": {"sites": {"Sn1": {"isomer_shift_mm_per_s": 1.83, "quadrupole_splitting_mm_per_s": 0.48, "Vzz_1e21_V_per_m2": -5.8, "asymmetry": 0, "Vzz_axis": "along c (towards a neighbouring La)"}, "Sn2": {"isomer_shift_mm_per_s": 1.76, "quadrupole_splitting_mm_per_s": -0.01, "Vzz_1e21_V_per_m2": 0.112, "asymmetry": 0, "Vzz_axis": "along c"}}, "mean_isomer_shift_mm_per_s": 1.79}, "structure": {"cell": {"a": 5.006, "c": 37.282}, "sites": [["La", "4c", 0, 0.5, 0], ["La", "4e", 0, 0, 0.0682], ["La", "4e", 0, 0, 0.2125], ["La", "8g", 0, 0.5, 0.1358], ["Sn", "4e", 0, 0, 0.301], ["Sn", "4e", 0, 0, 0.4317], ["O", "2a", 0, 0, 0], ["O", "4e", 0, 0, 0.1389]], "relaxed_in": "r²SCAN", "starting_structure": "a calculated one from the Alexandria database"}, "ground_state": {"method": "r²SCAN", "program": "dft", "energy_above_hull_meV_per_atom": 23, "magnetic_order": "none"}, "notes_on_the_results": {"notes": ["By Löwdin's projections, Sn1's valence shell holds 1.41 s and 3.25 p electrons, of which the p orbital along the axis of Vzz holds 1.11 electrons, and the two across it 1.07 each on average; Sn2's valence shell holds 1.36 s and 3.05 p electrons, of which the p orbital along the axis of Vzz holds 1.02 electrons, and the two across it 1.02 each on average. These counts move charge from anions to cations, so they compare only between sites with like neighbours, and to about 0.03 electron. In our tests an imbalance of under 0.2 electron followed the gradient poorly. In a few test crystals an s electron was worth about +3.6 mm/s of shift, and a p electron −0.4."]}, "run_times": {"this_property": ["r²SCAN single point with electric field gradients, 2 runs (17 atoms): 12 s (200 k-points) and 28 s (400 k-points) on 16 vCPUs.", "r²SCAN single point (17 atoms, 200 k-points): 15 s on 16 vCPUs (AMD EPYC).", "Together these used 15 vCPU-minutes."]}}